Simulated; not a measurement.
{"molecule": "V(NEtMe)", "what": "How (ethylmethylamido)vanadium ionises, takes up an electron and breaks into ions, in the gas", "formula": "C3H8NV", "ligands": {"NEtMe": "ethylmethylamido"}, "about": "Each species is calculated as one molecule in vacuum, in its lowest form found. Molecules are chosen to fill series, and some have never been made.", "series": ["The ions of M(NEtMe), in the gas", "The ions of VX, in the gas", "The ions of V(NEtMe)ₙ, in the gas", "Ions by the loss of NEtMe from M(NEtMe), in the gas", "Ions by the loss of X from VX, in the gas", "Ions by the loss of NEtMe from V(NEtMe)ₙ, in the gas"], "method": {"program": "PySCF 2.15.1, with density fitting. Our own code converges most of its orbitals, by direct minimisation, moves the atoms, and does some of its sums in a faster order.", "structures": "Relaxed in ωB97X-D3(BJ) and def2-TZVP (def2-SVP on C and H past 12 atoms), with core potentials beyond Kr, and with diffuse s and p functions for an anion. Differences of its forces gave the harmonic vibrations. Hirshfeld's charges and spins rest on spherical, spin-restricted Hartree–Fock atoms in their ground configurations, with fractional fillings.", "search": "A neutral's shapes, conformers and spins were searched with the learned potential OrbMol-v2, and then with DFT. Each ion was relaxed in its likely spins, first in def2-SVP, from the neutral's structure, from forms that the potential proposed and, with up to 8 atoms, from stretched and bent ones. It's the lowest form that any start reached, even if its bonds changed. Other isomers weren't searched for, and may lie lower.", "energies": "Differences of single points on those structures, with all electrons and scalar relativity (X2C), in x2c-TZVPPall with diffuse s, p and d functions (on H, x2c-TZVPall with a diffuse s). Each electronic state is the lowest found in ωB97X-D3(BJ), and the other methods start from it. Open shells are unrestricted, and so is a singlet where that was found to lower it. The main method is ωB97M-V, whose VV10 term is added after convergence, and B2GP-PLYP is a double hybrid. Each species has the spin that is lowest in ωB97M-V, unless all three other functionals put another lower. PBE0, and r²SCAN more so, tend to spread a hole or an extra electron too widely, which makes such ions too stable. An anion counts only if it holds its electron, in ωB97M-V and at its own structure, since the energy of one that doesn't depends on the basis.", "CCSD(T)": "On BHandHLYP's determinant of the same state, in x2c-QZVPPall with diffuse s to f functions (on H, x2c-TZVPPall with diffuse s and p). The empty orbitals are cut to the natural ones with fillings over about 10⁻⁴, and MP2 adds the rest. The valence is correlated, with the outer core of groups 1 to 12 and the filled d shell of groups 13 and 14. It isn't extrapolated to a complete basis.", "shared_terms": "Every method's value includes the same spin–orbit shift, from two-component X2C with Boettger's screening, in a split-valence basis, with 30% exact and 70% non-collinear Slater exchange, whose spin part is scaled where a transition metal's spin would otherwise change. In tests that scaling itself lowered a state by up to 0.14 eV (2% of an ionisation energy), and which states had it isn't recorded. The shift can also miss much of a degenerate level's lowering, which matters most in small radicals of heavy metals. Adiabatic values and thresholds are for 0 K, with the same unscaled zero-point energies. Vertical ones have none. An affinity is positive where the anion lies below the neutral.", "neutrals_whose_search_was_refined_in_PBE0-D3(BJ)_in_dft": ["NEtMe"]}, "checks_against_measurements": ["On 24 measured vertical ionisation energies of transition metals' compounds (d⁰ and d¹⁰ halides and oxides, metallocenes and two carbonyls), ωB97M-V is off by a mean of 0.22 eV (2.3%), which passes the limit of 5% that was set beforehand, as do its trends. It had no case like this one, so this counts as unchecked.", "On 23 measured adiabatic ionisation energies of transition metals' compounds (small oxides, carbonyls, Cp compounds and three monofluorides), ωB97M-V is off by a mean of 0.22 eV (2.9%), which passes the limit of 5% that was set beforehand, as do its trends. It had no case like this one, so this counts as unchecked.", "On 36 measured adiabatic electron affinities of transition metals' compounds (mostly oxides and carbonyls, with only two halides), ωB97M-V is off by a mean of 0.20 eV (9.8%), which passes the limit of 12% that was set beforehand, as do its trends. It had no case like this one, so this counts as unchecked.", "On 14 measured vertical detachment energies (two thirds of them of metal halides' closed-shell anions), ωB97M-V is off by a mean of 0.13 eV (2.7%), but that is too few to judge. It gave no value for 1 more. Its mean signed error is -2.0%, and its largest is 0.22 eV. Its differences between related molecules are 17% off, and 5 of the 5 that are clearly not zero have the right sign. The other methods' mean errors are PBE0-D3(BJ) 11.1% on 14, r²SCAN-D4 15.0% on 14, B2GP-PLYP-D3(BJ) 5.4% on 14, CCSD(T) 1.2% on 14.", "On 16 measured thresholds of dissociative ionisation (of halomethanes, three hydrides and three carbonyls), ωB97M-V is off by a mean of 0.25 eV (2.1%), which passes the limit of 3% that was set beforehand, as do its trends. It had no case like this one, so this counts as unchecked.", "Vertical affinities and the other thresholds have no check of their own."], "check_of_the_search": "120 of these molecules, of up to 25 atoms, were drawn at random and calculated again from other starts, with twice the search. Of 63 main-group ones, 59 kept their ionisation energies and adiabatic affinity within 0.05 eV (about 0.5% of an ionisation energy), and in 1 a value changed by over 0.2 eV or only one search found the ion. Of 57 with a transition metal, 54 kept their ionisation energies and adiabatic affinity within 0.05 eV (about 0.5% of an ionisation energy), and in none a value changed by over 0.2 eV or only one search found the ion.", "check_in_a_second_code": "Psi4 1.11 repeated ωB97M-V's single points for 56 small molecules drawn at random, from its own first guess and with no search for the electronic state. Of 99 adiabatic ionisation energies and affinities, 88 agree within 0.02 eV (about 0.2% of an ionisation energy, or 1% of an affinity), and 9 differ by over 0.1 eV. In 8 of those Psi4's total energies are the higher, as they would be if it stopped in a higher state. The median difference is 0.3 meV. ", "doubts": ["Some of these results are doubtful; see the notes after them."], "ionisation": {"vertical_ionisation_energy": {"eV": {"ωB97M-V": 6.04, "PBE0-D3(BJ)": 6.15, "r²SCAN-D4": 6.17, "B2GP-PLYP-D3(BJ)": 6.01, "CCSD(T)": 6.14}, "agreement": "They agree on its sign, and span 0.16 eV (3% of ωB97M-V's).", "of_which_eV": {"spin–orbit": 0.0}}, "adiabatic_ionisation_energy": {"the_ion_is": "rearranged", "eV": {"ωB97M-V": 5.76, "PBE0-D3(BJ)": 5.87, "r²SCAN-D4": 5.88, "B2GP-PLYP-D3(BJ)": 5.74, "CCSD(T)": 5.8}, "agreement": "They agree on its sign, and span 0.14 eV (2% of ωB97M-V's).", "of_which_eV": {"zero-point": 0.0, "spin–orbit": 0.0}}, "the_ion's_relaxation_from_the_neutral's_structure_in_ωB97M-V_eV": -0.28, "the_orbital_that_is_emptied_in_ωB97M-V": {"percent_on": {"V 4s": 71, "V 3d": 23, "beyond the free atoms' filled and partly filled shells": 5}, "rms_radius_Å": 1.8, "without_that_electron_it_is_a": "quartet"}, "notes": ["V(NEtMe)⁺ has 1 new V–C contact at a bonding distance (2.46 Å).", "A spectrum is unlikely to show the adiabatic value, since that form is so unlike the neutral, and a barrier may lie between them.", "In the search's def2-SVP, the lowest form with the neutral's bonds is a sextet 1.6 eV higher, which may not be a minimum."]}, "attachment": {"vertical_electron_affinity": {"eV": {"ωB97M-V": 0.54, "PBE0-D3(BJ)": 0.34, "r²SCAN-D4": 0.29, "B2GP-PLYP-D3(BJ)": 0.45, "CCSD(T)": 0.62}, "agreement": "They agree on its sign, and span 0.33 eV (61% of ωB97M-V's).", "of_which_eV": {"spin–orbit": 0.0}}, "adiabatic_electron_affinity": {"eV": {"ωB97M-V": 0.66, "PBE0-D3(BJ)": 0.43, "r²SCAN-D4": 0.36, "B2GP-PLYP-D3(BJ)": 0.57, "CCSD(T)": 0.73}, "agreement": "They agree on its sign, and span 0.37 eV (56% of ωB97M-V's).", "of_which_eV": {"zero-point": 0.03, "spin–orbit": 0.0}}, "anion's_vertical_detachment_energy": {"eV": {"ωB97M-V": 0.68, "PBE0-D3(BJ)": 0.47, "r²SCAN-D4": 0.4, "B2GP-PLYP-D3(BJ)": 0.61, "CCSD(T)": 0.78}, "agreement": "They agree on its sign, and span 0.38 eV (56% of ωB97M-V's).", "of_which_eV": {"spin–orbit": 0.0}}, "the_ion's_relaxation_from_the_neutral's_structure_in_ωB97M-V_eV": -0.08, "the_extra_electron's_orbital_in_the_relaxed_anion_in_ωB97M-V": {"percent_on": {"V 4s": 75, "beyond the free atoms' filled and partly filled shells": 19}, "rms_radius_Å": 2.7, "without_that_electron_it_is_a": "quintet"}}, "breaking": {"a_threshold_is": "The least energy that an electron has to bring, for two parts at rest in their lowest forms. An ion can appear later than that, since no barrier or rate of breaking is calculated, and attachment happens only at the molecule's resonances, which aren't calculated either. A negative threshold means that the step gives out energy. To break a bond into neutrals or an ion pair, an electron usually has to excite the molecule first, which can take several eV more than the energy given. Only the breaks that are listed were calculated, and another, such as one within a ligand or the loss of H2 or HX, may need less.", "breaks": [{"parts": [{"species": "V", "name": "vanadium atom", "spins": {"V": "quartet", "V⁺": "quintet", "V⁻": "quintet"}, "in_ωB97M-V_eV": {"adiabatic ionisation energy": 6.62, "adiabatic electron affinity": 0.45}}, {"species": "NEtMe", "name": "ethylmethylaminyl radical", "spins": {"NEtMe": "doublet", "NEtMe⁺": "singlet", "NEtMe⁻": "singlet"}, "in_ωB97M-V_eV": {"adiabatic ionisation energy, to NEtMe⁺ (rearranged)": 5.19, "adiabatic electron affinity": 0.57}, "notes": ["NEtMe⁺ has 1 stretched or broken C–H bond (1.97 Å) and 1 new N–H contact at a bonding distance (1.02 Å).", "In the search's def2-SVP, the lowest form with the neutral's bonds is a triplet 3.6 eV higher, which may not be a minimum."]}], "thresholds": [{"bond dissociation energy at 0 K": "V(NEtMe) → V + NEtMe", "eV": {"ωB97M-V": 2.75, "PBE0-D3(BJ)": 3.27, "r²SCAN-D4": 3.47, "B2GP-PLYP-D3(BJ)": 2.77, "CCSD(T)": 2.98}, "agreement": "They agree on its sign, and span 0.72 eV (26% of ωB97M-V's).", "of_which_eV": {"zero-point": -0.09, "spin–orbit": -0.03}}, {"dissociative ionisation": "e⁻ + V(NEtMe) → V⁺ + NEtMe + 2 e⁻", "eV": {"ωB97M-V": 9.37, "PBE0-D3(BJ)": 9.64, "r²SCAN-D4": 9.85, "B2GP-PLYP-D3(BJ)": 9.45, "CCSD(T)": 9.84}, "agreement": "They agree on its sign, and span 0.48 eV (5% of ωB97M-V's).", "of_which_eV": {"zero-point": -0.09, "spin–orbit": 0.0}, "dissociation_energy_of_V(NEtMe)⁺_into_these_in_ωB97M-V_eV": 3.61}, {"dissociative ionisation": "e⁻ + V(NEtMe) → V + NEtMe⁺ (rearranged) + 2 e⁻", "eV": {"ωB97M-V": 7.94, "PBE0-D3(BJ)": 8.55, "r²SCAN-D4": 8.84, "B2GP-PLYP-D3(BJ)": 7.95, "CCSD(T)": 8.2}, "agreement": "They agree on its sign, and span 0.90 eV (11% of ωB97M-V's).", "of_which_eV": {"zero-point": 0.04, "spin–orbit": -0.03}, "dissociation_energy_of_V(NEtMe)⁺_into_these_in_ωB97M-V_eV": 2.17}, {"dissociative attachment": "e⁻ + V(NEtMe) → V⁻ + NEtMe", "eV": {"ωB97M-V": 2.29, "PBE0-D3(BJ)": 2.48, "r²SCAN-D4": 2.56, "B2GP-PLYP-D3(BJ)": 2.45, "CCSD(T)": 2.61}, "agreement": "They agree on its sign, and span 0.32 eV (14% of ωB97M-V's).", "of_which_eV": {"zero-point": -0.09, "spin–orbit": 0.0}, "dissociation_energy_of_V(NEtMe)⁻_into_these_in_ωB97M-V_eV": 2.95}, {"dissociative attachment": "e⁻ + V(NEtMe) → V + NEtMe⁻", "eV": {"ωB97M-V": 2.18, "PBE0-D3(BJ)": 2.78, "r²SCAN-D4": 2.97, "B2GP-PLYP-D3(BJ)": 2.2, "CCSD(T)": 2.35}, "agreement": "They agree on its sign, and span 0.79 eV (36% of ωB97M-V's).", "of_which_eV": {"zero-point": -0.17, "spin–orbit": -0.03}, "dissociation_energy_of_V(NEtMe)⁻_into_these_in_ωB97M-V_eV": 2.84}, {"ion pair": "e⁻ + V(NEtMe) → V⁻ + NEtMe⁺ (rearranged) + e⁻", "eV": {"ωB97M-V": 7.49, "PBE0-D3(BJ)": 7.76, "r²SCAN-D4": 7.93, "B2GP-PLYP-D3(BJ)": 7.62, "CCSD(T)": 7.82}, "agreement": "They agree on its sign, and span 0.44 eV (6% of ωB97M-V's).", "of_which_eV": {"zero-point": 0.04, "spin–orbit": 0.0}}]}], "notes": ["In ωB97M-V the lowest dissociative ionisation here is e⁻ + V(NEtMe) → V + NEtMe⁺ (rearranged) + 2 e⁻, at 7.94 eV. It's the lowest in the other methods too.", "Of the thresholds given, the lowest whose ion keeps its own bonds is e⁻ + V(NEtMe) → V⁺ + NEtMe + 2 e⁻, at 9.37 eV.", "In ωB97M-V the lowest dissociative attachment here is e⁻ + V(NEtMe) → V + NEtMe⁻, at 2.18 eV. Another is lower in PBE0-D3(BJ) and r²SCAN-D4."]}, "structures": [{"species": "V(NEtMe)", "spin": "quintet", "⟨S²⟩_in_ωB97M-V": 6.02, "spins_relaxed": ["singlet", "triplet", "quintet"], "electronic_energies_of_other_low_spins_over_this_one_eV": {"triplet": {"ωB97M-V": 0.34, "PBE0-D3(BJ)": 0.68, "r²SCAN-D4": 0.72, "B2GP-PLYP-D3(BJ)": 0.46, "note": "This is a mixture of spins (⟨S²⟩ is 2.88 in ωB97M-V), so the pure triplet's gap may differ much."}}, "starts_relaxed": {"by the learned potential": 38, "by DFT": 5}, "in_ωB97X-D3(BJ)": {"parts": [{"part": "V", "count": 1, "Hirshfeld_charge_e": 0.15, "Hirshfeld_spin": 3.93}, {"part": "NEtMe", "count": 1, "distances_Å": {"V–N": 1.873}, "Hirshfeld_charge_e": -0.15, "Hirshfeld_spin": 0.07}], "zero_point_energy_eV": 2.994, "atoms_Å": "V 0.000 0.000 0.000; C 0.705 1.545 2.650; C 1.901 1.538 1.705; N 1.609 0.834 0.473; C 2.732 0.813 -0.442; H -0.163 2.042 2.185; H 0.410 0.517 2.921; H 0.938 2.083 3.583; H 2.202 2.584 1.487; H 2.769 1.073 2.216; H 3.616 0.309 -0.004; H 3.045 1.834 -0.740; H 2.466 0.268 -1.365"}}, {"species": "V(NEtMe)⁺", "spin": "quartet", "⟨S²⟩_in_ωB97M-V": 3.81, "spins_relaxed": ["doublet", "quartet", "sextet"], "starts_relaxed": {"by the learned potential": 22, "by DFT": 4}, "in_ωB97X-D3(BJ)": {"parts": [{"part": "V", "count": 1, "Hirshfeld_charge_e": 0.73, "Hirshfeld_spin": 3.04}, {"part": "NEtMe", "count": 1, "distances_Å": {"V–N": 1.811}, "Hirshfeld_charge_e": 0.27, "Hirshfeld_spin": -0.04}], "zero_point_energy_eV": 2.997, "atoms_Å": "V 0.000 0.000 0.000; C 0.689 1.262 1.991; C 1.959 1.345 1.138; N 1.696 0.626 -0.104; C 2.776 0.578 -1.073; H -0.175 1.767 1.500; H 0.441 0.210 2.264; H 0.784 1.773 2.958; H 2.210 2.401 0.934; H 2.810 0.895 1.679; H 3.665 0.086 -0.644; H 3.061 1.595 -1.391; H 2.466 0.013 -1.965"}}, {"species": "V(NEtMe)⁻", "spin": "quartet", "⟨S²⟩_in_ωB97M-V": 3.82, "spins_relaxed": ["doublet", "quartet", "sextet"], "starts_relaxed": {"by the learned potential": 32, "by DFT": 7}, "in_ωB97X-D3(BJ)": {"parts": [{"part": "V", "count": 1, "Hirshfeld_charge_e": -0.58, "Hirshfeld_spin": 2.97}, {"part": "NEtMe", "count": 1, "distances_Å": {"V–N": 1.932}, "Hirshfeld_charge_e": -0.42, "Hirshfeld_spin": 0.03}], "zero_point_energy_eV": 2.964, "atoms_Å": "V 0.000 0.000 0.000; C -3.679 -0.823 1.400; C -2.389 -1.508 0.926; N -1.167 -0.833 1.295; C -0.875 -0.888 2.706; H -4.573 -1.370 1.050; H -3.722 0.207 1.009; H -3.731 -0.768 2.500; H -2.389 -2.560 1.299; H -2.419 -1.578 -0.178; H 0.112 -0.430 2.898; H -0.832 -1.934 3.088; H -1.608 -0.345 3.341"}}], "notes_on_the_results": {"doubts": ["ωB97M-V is 0.47 eV from CCSD(T) for e⁻ + V(NEtMe) → V⁺ + NEtMe + 2 e⁻, so the main value is unsure.", "The methods disagree on the spin of V: the sextet is lower in PBE0-D3(BJ) and r²SCAN-D4, by up to 0.53 eV. The relaxed V is taken as the quartet in every method."]}, "run_times": ["search over shapes, conformers and spins, with the learned potential OrbMol-v2 (13 atoms): 29 s on 4 vCPUs (AMD EPYC).", "ωB97X-D3(BJ) relaxations of a neutral species, with its vibrations, and its single points in four functionals and with spin–orbit coupling, and its ions at that structure, its Hartree–Fock orbitals and its dipole in small fields, in PySCF, 3 runs (1 to 13 atoms): 111 to 1,848 s each on 4 vCPUs (AMD EPYC).", "CCSD(T) in a quadruple-zeta basis, in PySCF, 6 runs (13 atoms): 1,063 to 4,285 s each on 16 vCPUs (AMD EPYC, Intel Xeon).", "search over the ions' shapes, conformers and spins, with the learned potential OrbMol-v2, 2 runs (12 to 13 atoms): 44 to 121 s each on 4 vCPUs (AMD EPYC).", "ωB97X-D3(BJ) relaxations of a cation, with its vibrations, and its single points in four functionals and with spin–orbit coupling, in PySCF, 3 runs (1 to 13 atoms): 34 to 600 s each on 4 vCPUs (AMD EPYC).", "ωB97X-D3(BJ) relaxations of an anion, with its vibrations, and its single points in four functionals and with spin–orbit coupling, in PySCF, 3 runs (1 to 13 atoms): 76 to 977 s each on 4 vCPUs (AMD EPYC).", "CCSD(T) in a quadruple-zeta basis, in PySCF, 3 runs (1 atoms): 12 to 30 s each on 4 vCPUs (AMD EPYC).", "CCSD(T) in a quadruple-zeta basis, in PySCF, 3 runs (12 atoms): 51 to 526 s each on 8 vCPUs (AMD EPYC)."]}